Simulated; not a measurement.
{"formula": "Ce2N2Te", "space_group": "I4/mmm", "property": "spin–orbit splittings at the band edges", "method": {"name": "r²SCAN with spin–orbit coupling", "program": "dft", "known_error": "In our tests on 11 semiconductors with no atom heavier than tellurium, r²SCAN's split-off energies were typically 5% under the measured ones (in Carrier and Wei, arXiv:cond-mat/0403409), while its gaps are usually too narrow, and its spin splittings have had only one test against measurement (Sakano et al., arXiv:1205.3005)."}, "notes": ["The bands, and so the gap, were made self-consistent with spin–orbit coupling, with no atom moved.", "The crystal has an inversion, which with time reversal keeps every level twofold, so no band's spins are split.", "The remaining notes are on the crystal's structure and ground state.", "With spin–orbit coupling a gap in r²SCAN is usually too narrow, so it needn't be nearer the real one than the gap without."], "caution": "Some of these results are doubtful; see the notes after them.", "values": {"r²SCAN_gap_without_the_coupling_eV": 0.8, "r²SCAN_gap_with_the_coupling_eV": 0.58, "valence_top_at": "Γ", "conduction_bottom_at": "Γ", "valence_spin_splitting_meV": 0, "valence_spin_splitting_coefficient_α_eV_Å": 0, "conduction_spin_splitting_meV": 0, "conduction_spin_splitting_coefficient_α_eV_Å": 0}, "structure": {"cell": {"a": 3.998, "c": 12.795}, "sites": [["Ce", "4e", 0, 0, 0.3361], ["N", "4d", 0, 0.5, 0.25], ["Te", "2a", 0, 0, 0]], "relaxed_in": "r²SCAN", "starting_structure": "a calculated one, made by putting other elements into a structure from the Materials Project or the Crystallography Open Database and relaxing it with the learned potential PET-OMat"}, "ground_state": {"method": "r²SCAN", "program": "dft", "energy_above_hull_meV_per_atom": 0, "magnetic_order": "none"}, "notes_on_the_results": {"notes": ["Without the coupling, the valence edge at Γ has three levels within 704 meV. With it, the second pair of levels there lies 301 meV lower than the first, and the third 979 meV lower. The closest fit to one threefold level has a split-off energy of 522 meV. That doesn't count as a value, since levels so far apart may be unrelated, and fit by chance.", "Without the coupling, the conduction edge isn't a threefold level that lies clear of the other bands, so it gets no split-off energy.", "The remaining notes are on the crystal's structure and ground state.", "Without spin–orbit coupling, a narrow gap in r²SCAN of a compound of Sb, Te, Hg or Tl can be too wide as well as too narrow."]}, "run_times": {"this_property": ["r²SCAN+SOC single point with band energies (5 atoms, 147 k-points, with a search for the band edges over many further k-points): 6 s on 16 vCPUs (AMD EPYC)."]}}